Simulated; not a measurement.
{"formula": "Eu3S4", "space_group": "I-43d", "property": "formation and cohesive energy", "units": {"formation energy": "eV per atom", "cohesive energy": "eV per atom"}, "notes": ["The measured volume is a single paper's, mostly at room temperature, and other papers' can differ from it by 1 or 2%.", "These energies are for 0 K, without zero-point motion, and without spin–orbit coupling unless their method names it.", "The starting structure is a measured one from the Crystallography Open Database, with 14 atoms in the primitive cell.", "Each ground state has the lowest of a few collinear magnetic orders, which needn't be the real crystal's.", "A method without structure_from relaxed the crystal itself. Its time sums all of its runs on this crystal, with any search of magnetic orders. A method with structure_from starts from that ground state, whose runs its time leaves out, and so does one with relaxed_again_from, which then relaxes the crystal by its own method. Runs on elements and free atoms, which many crystals share, are mostly left out too. Machines differ, so like runs' times can differ severalfold. K-points are counted before symmetry."], "notes_on_several_methods": [{"methods": ["LDA", "BLYP", "PBE", "PBEsol", "revPBE", "RPBE", "BEEF-vdW", "optB86b-vdW", "optB88-vdW", "PBE+D3", "rev-vdW-DF2", "revPBE+D3", "rVV10", "vdW-DF-cx", "vdW-DF2", "vdW-DF3-opt2", "LAK", "r²SCAN", "r²SCAN+D3", "r²SCAN+D4", "r²SCAN+rVV10"], "note": "The ground state's runs didn't search the filling of the open d or f shell, so a state of lower energy, perhaps with a gap, may have been missed."}], "calculated": {"the local density approximation": [{"method": "LDA", "program": "our DFT code", "notes": ["Its PAW files were made for PBE, and in tests two programs' LDA formation energies typically differed by 0.01 eV per atom, and by 0.02 in oxides."], "values": {"formation energy": -2.136}, "volume_above_measured_percent": -7.6, "magnetic_order": "ferromagnetic", "vCPU_hours": 1.3, "longest_run": "Our DFT code, LDA relaxation (28 atoms, 5×5×5 k-mesh, spin-polarised, 4 steps): 76 s on 16 vCPUs (AMD EPYC)"}], "GGAs": [{"method": "BLYP", "program": "our DFT code", "values": {"formation energy": -1.966}, "volume_above_measured_percent": 9.1, "magnetic_order": "ferromagnetic", "vCPU_hours": 1.2, "longest_run": "Our DFT code, BLYP relaxation (14 atoms, 7×7×7 k-mesh, spin-polarised, 5 steps): 64 s on 16 vCPUs (Intel Xeon)"}, {"method": "PBE", "program": "VASP 6.6.1", "values": {"formation energy": -1.955}, "volume_above_measured_percent": 1.6, "magnetic_order": "ferromagnetic"}, {"method": "PBE", "program": "our DFT code", "values": {"formation energy": -1.949}, "volume_above_measured_percent": 1.5, "magnetic_order": "ferromagnetic", "vCPU_hours": 1.3, "longest_run": "Our DFT code, PBE single point (28 atoms, 128 k-points, spin-polarised): 51 s on 16 vCPUs (AMD EPYC)"}, {"method": "PBEsol", "program": "our DFT code", "values": {"formation energy": -2.057}, "volume_above_measured_percent": -4.4, "magnetic_order": "ferromagnetic", "vCPU_hours": 1.9, "longest_run": "Our DFT code, PBEsol single point (28 atoms, 150 k-points, spin-polarised): 1.7 min on 16 vCPUs (AMD EPYC)"}, {"method": "PBEsol", "program": "VASP 6.6.1", "values": {"formation energy": -2.059}, "volume_above_measured_percent": -4.5, "magnetic_order": "ferromagnetic"}, {"method": "revPBE", "program": "our DFT code", "values": {"formation energy": -1.841}, "volume_above_measured_percent": 4.8, "magnetic_order": "ferromagnetic", "vCPU_hours": 1.3, "longest_run": "Our DFT code, revPBE relaxation (14 atoms, 7×7×7 k-mesh, spin-polarised, 4 steps): 49 s on 16 vCPUs (AMD EPYC)"}, {"method": "RPBE", "program": "our DFT code", "values": {"formation energy": -1.816}, "volume_above_measured_percent": 6.2, "magnetic_order": "ferromagnetic", "vCPU_hours": 1.1, "longest_run": "Our DFT code, RPBE single point (14 atoms, 7×7×7 k-mesh, spin-polarised): 46 s on 16 vCPUs (Intel Xeon)"}], "GGAs with dispersion forces": [{"method": "BEEF-vdW", "program": "VASP 6.6.1", "values": {"formation energy": -1.917}, "volume_above_measured_percent": 5.5, "magnetic_order": "ferromagnetic"}, {"method": "optB86b-vdW", "program": "VASP 6.6.1", "values": {"formation energy": -2.116}, "volume_above_measured_percent": -1.2, "magnetic_order": "ferromagnetic"}, {"method": "optB88-vdW", "program": "VASP 6.6.1", "values": {"formation energy": -2.141}, "volume_above_measured_percent": 1.1, "magnetic_order": "ferromagnetic"}, {"method": "PBE+D3", "program": "our DFT code", "values": {"formation energy": -2.094}, "volume_above_measured_percent": -2.8, "magnetic_order": "ferromagnetic", "vCPU_hours": 1.7, "longest_run": "Our DFT code, PBE+D3 relaxation (28 atoms, 5×5×5 k-mesh, spin-polarised, 4 steps): 88 s on 16 vCPUs (AMD EPYC)"}, {"method": "rev-vdW-DF2", "program": "VASP 6.6.1", "values": {"formation energy": -2.103}, "volume_above_measured_percent": -0.9, "magnetic_order": "ferromagnetic"}, {"method": "revPBE+D3", "program": "our DFT code", "values": {"formation energy": -2.136}, "volume_above_measured_percent": -3.7, "magnetic_order": "ferromagnetic", "vCPU_hours": 1.8, "longest_run": "Our DFT code, revPBE+D3 relaxation (28 atoms, 5×5×5 k-mesh, spin-polarised, 4 steps): 1.8 min on 16 vCPUs (Intel Xeon)"}, {"method": "rVV10", "program": "VASP 6.6.1", "values": {"formation energy": -2.091}, "volume_above_measured_percent": 2.8, "magnetic_order": "ferromagnetic"}, {"method": "vdW-DF-cx", "program": "VASP 6.6.1", "values": {"formation energy": -2.123}, "volume_above_measured_percent": -3.0, "magnetic_order": "ferromagnetic"}, {"method": "vdW-DF2", "program": "VASP 6.6.1", "values": {"formation energy": -2.102}, "volume_above_measured_percent": 11.3, "magnetic_order": "ferromagnetic"}, {"method": "vdW-DF3-opt2", "program": "VASP 6.6.1", "values": {"formation energy": -2.115}, "volume_above_measured_percent": -1.5, "magnetic_order": "ferromagnetic"}], "meta-GGAs": [{"method": "LAK", "program": "VASP 6.6.1", "values": {"formation energy": -2.081}, "volume_above_measured_percent": 6.5, "magnetic_order": "ferromagnetic"}, {"method": "r²SCAN", "program": "our DFT code", "values": {"formation energy": -2.19, "cohesive energy": 4.81}, "volume_above_measured_percent": 1.7, "magnetic_order": "ferromagnetic", "vCPU_hours": 3.5, "longest_run": "Our DFT code, r²SCAN relaxation (28 atoms, 128 k-points, spin-polarised, 5 steps): 4.4 min on 16 vCPUs (AMD EPYC)"}, {"method": "r²SCAN", "program": "VASP 6.6.1", "values": {"formation energy": -2.209, "cohesive energy": 4.84}, "volume_above_measured_percent": 1.9, "magnetic_order": "ferromagnetic"}, {"method": "r²SCAN+D3", "program": "our DFT code", "values": {"formation energy": -2.251}, "volume_above_measured_percent": -0.2, "magnetic_order": "ferromagnetic", "vCPU_hours": 3.4, "longest_run": "Our DFT code, r²SCAN+D3 single point (28 atoms, 128 k-points, spin-polarised): 2.6 min on 16 vCPUs (Intel Xeon)"}, {"method": "r²SCAN+D4", "program": "our DFT code", "values": {"formation energy": -2.23}, "volume_above_measured_percent": 0.6, "magnetic_order": "ferromagnetic", "vCPU_hours": 2.5, "longest_run": "Our DFT code, r²SCAN+D4 relaxation (28 atoms, 128 k-points, spin-polarised, 4 steps): 1.9 min on 16 vCPUs (Intel Xeon)"}, {"method": "r²SCAN+rVV10", "program": "our DFT code", "values": {"formation energy": -2.247, "cohesive energy": 5.03}, "volume_above_measured_percent": 0.1, "magnetic_order": "ferromagnetic", "vCPU_hours": 3.0, "longest_run": "Our DFT code, r²SCAN+rVV10 relaxation (28 atoms, 128 k-points, spin-polarised, 4 steps): 2.3 min on 16 vCPUs (AMD EPYC)"}], "hybrid functionals": [{"method": "B3LYP", "program": "our DFT code", "values": {"formation energy": -1.992}, "volume_above_measured_percent": 12.7, "magnetic_order": "ferromagnetic", "vCPU_hours": 164, "longest_run": "Our DFT code, r²SCAN+U single point, with its SCF unconverged (28 atoms, 54 k-points, spin-polarised, light settings): 3.7 h on 16 vCPUs (AMD EPYC)", "notes_on_the_results": {"notes": ["Its relaxed structure has space group R-3c, to within 0.1 Å.", "Its formation energy is from distorted bcc Eu (space group Cmme, antiferromagnetic in the lowest state that our search found in B3LYP) and orthorhombic S₈ (space group Fddd)."]}}, {"method": "HSE06", "program": "our DFT code", "values": {"formation energy": -1.918}, "volume_above_measured_percent": 1.4, "magnetic_order": "ferromagnetic", "vCPU_hours": 679, "longest_run": "Our DFT code, HSE06 relaxation, unfinished (28 atoms, 16 k-points, spin-polarised): 10 h on 32 vCPUs (AMD EPYC)", "notes_on_the_results": {"notes": ["Its formation energy is from distorted bcc Eu (space group Cmme, antiferromagnetic in the lowest state that our search found in HSE06) and orthorhombic S₈ (space group Fddd)."]}}, {"method": "HSE06+D3", "program": "our DFT code", "values": {"formation energy": -2.133}, "volume_above_measured_percent": -4.0, "magnetic_order": "ferromagnetic", "vCPU_hours": 490, "longest_run": "Our DFT code, HSE06+D3 relaxation, unfinished (28 atoms, 16 k-points, spin-polarised): 10 h on 32 vCPUs (AMD EPYC)", "notes_on_the_results": {"notes": ["Its formation energy is from distorted bcc Eu (space group Cmme, antiferromagnetic in the lowest state that our search found in HSE06+D3) and orthorhombic S₈ (space group Fddd)."]}}, {"method": "HSEsol", "program": "our DFT code", "values": {"formation energy": -2.012}, "volume_above_measured_percent": -2.3, "magnetic_order": "ferromagnetic", "vCPU_hours": 660, "longest_run": "Our DFT code, HSEsol relaxation, unfinished (28 atoms, 16 k-points, spin-polarised): 10 h on 32 vCPUs (AMD EPYC)", "notes_on_the_results": {"notes": ["Its formation energy is from distorted bcc Eu (space group Cmme, antiferromagnetic in the lowest state that our search found in HSEsol) and orthorhombic S₈ (space group Fddd)."]}}, {"method": "PBE0", "program": "our DFT code", "values": {"formation energy": -1.929}, "volume_above_measured_percent": 1.3, "magnetic_order": "antiferromagnetic", "vCPU_hours": 200, "longest_run": "Our DFT code, r²SCAN+U single point, with its SCF unconverged (28 atoms, 54 k-points, spin-polarised, light settings): 3.7 h on 16 vCPUs (AMD EPYC)", "notes_on_the_results": {"notes": ["Its formation energy is from distorted bcc Eu (space group Cmme, antiferromagnetic in the lowest state that our search found in PBE0) and orthorhombic S₈ (space group Fddd)."]}}, {"method": "r²SCAN0", "program": "our DFT code", "values": {"formation energy": -2.082}, "volume_above_measured_percent": 1.6, "magnetic_order": "antiferromagnetic", "vCPU_hours": 189, "longest_run": "Our DFT code, r²SCAN+U single point, with its SCF unconverged (28 atoms, 54 k-points, spin-polarised, light settings): 3.7 h on 16 vCPUs (AMD EPYC)", "notes_on_the_results": {"notes": ["Its formation energy is from distorted bcc Eu (space group Cmme, antiferromagnetic in the lowest state that our search found in r²SCAN0) and orthorhombic S₈ (space group Fddd)."]}}, {"method": "r²SCANh", "program": "our DFT code", "values": {"formation energy": -2.148}, "volume_above_measured_percent": 2.0, "magnetic_order": "ferromagnetic", "vCPU_hours": 147, "longest_run": "Our DFT code, r²SCAN+U single point, with its SCF unconverged (28 atoms, 54 k-points, spin-polarised, light settings): 3.7 h on 16 vCPUs (AMD EPYC)", "notes_on_the_results": {"notes": ["Its formation energy is from distorted bcc Eu (space group Cmme, antiferromagnetic in the lowest state that our search found in r²SCANh) and orthorhombic S₈ (space group Fddd)."]}}]}, "without_a_value": [{"methods": ["AM05 in VASP"], "why": "It ran, and gave no value of this that we count. Its report says: Elemental S couldn't be calculated in AM05, so there is no formation energy."}, {"methods": ["r²SCAN in ABINIT"], "why": "It gave no result. It was stopped before it finished."}, {"methods": ["SCAN in VASP"], "why": "Our set-up doesn't run it."}, {"methods": ["revTPSS in VASP"], "why": "Our set-up doesn't run it."}, {"methods": ["MS2 in VASP"], "why": "Our set-up doesn't run it."}, {"methods": ["r²SCAN-L in VASP"], "why": "Our set-up doesn't run it."}, {"methods": ["OFR2 in VASP"], "why": "Our set-up doesn't run it."}]}